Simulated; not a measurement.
{"formula": "CeNi2", "space_group": "Fd-3m", "property": "vacancy", "of": {"defect": "Ni vacancy", "charge": 0}, "method": {"name": "r²SCAN supercell, relaxed in a fixed cell", "program": "dft", "known_error": "In 25 pure metals the vacancy's energy was 0.3 eV from the measured one on average and up to 1.1 eV off; no alloy or metallic compound was checked, and of magnetic compounds only two oxides, whose O vacancies were 0.3 and 0.9 eV too high."}, "notes": ["It is in a supercell of 48 atoms that repeats every 10.1 Å.", "Without a U, a semilocal functional misjudges the 4f shell of Ce. So a vacancy that changes the number of 4f electrons may be 1 eV or more off, and in an oxide one that adds to them is probably too cheap.", "In the compound the chemical potential of Ni is at most its element's, and wherever it is lower, the vacancy costs less by as much.", "The remaining notes are on the crystal's structure and ground state.", "r²SCAN leaves the 4f electron of trivalent Ce at the Fermi level, which can make an insulator a metal. A partly filled 4f shell has several states in r²SCAN, and a calculation can end in one that is up to 0.1 eV per atom above the lowest."], "values": {"formation_energy_with_its_atom_put_in_its_element_eV": 1.65, "the_same_with_no_atom_moved_eV": 1.83, "element_as": "ferromagnetic fcc Ni (space group Fm-3m)", "change_of_net_moment_muB": 0.0}, "structure": {"origin_choice": 2, "cell": {"a": 7.122}, "sites": [["Ce", "8a", 0.125, 0.125, 0.125], ["Ni", "16d", 0.5, 0.5, 0.5]], "relaxed_in": "r²SCAN", "starting_structure": "a measured one from the Crystallography Open Database"}, "ground_state": {"method": "r²SCAN", "program": "dft", "energy_above_hull_meV_per_atom": 35, "magnetic_order": "none"}, "notes_on_the_results": {"notes": ["Relaxing moves the nearest atoms: 6 Ni by 0.05 Å outwards; 6 Ce by 0.15 Å inwards.", "A learned potential (PET-OMat) gave DFT its first guess, and found no other low minimum by pushing the atoms around this vacancy."]}, "run_times": {"this_property": ["The learned potential PET-OMat, relaxations of a supercell with a vacancy (47 atoms, 1 defect position): 27 s on 16 vCPUs (Intel Xeon).", "r²SCAN relaxation in a fixed cell, 2 runs (3×3×3 k-mesh): 17 s (47 atoms, 5 steps) and 32 s (48 atoms, 4 steps) on 16 vCPUs (AMD EPYC).", "r²SCAN single point, 3 runs (47 atoms): from 70 s (3×3×3 k-mesh, spin-polarised) to 77 s (6×6×6 k-mesh) on 16 vCPUs (AMD EPYC), summing to 3.6 min.", "r²SCAN single point, 3 runs: from 3 s (6 atoms, 6×6×6 k-mesh) to 30 s (47 atoms, 3×3×3 k-mesh) on 4 vCPUs (AMD EPYC), summing to 39 s.", "Together these used 81 vCPU-minutes.", "Its runs, timed or not, include those on the perfect crystal, but not any shared ones behind its element's energy."]}}